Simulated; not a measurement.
{"material": "amorphous Mg₀.₆Ta₀.₄O₁.₆ on GaN", "family": "amorphous insulators on GaN and silicon carbide", "design": {"channel": "GaN", "host": "Mg", "guest": "Ta", "share": 0.4, "nitrogen": 0}, "what": "one periodic stack of amorphous Mg₀.₆Ta₀.₄O₁.₆ and GaN(0001), with two interfaces", "formula": "Ga120Mg27Ta18H18N120O81", "method": "Quenched from the melt with the learned potential PET-MAD, and partly relaxed in r²SCAN with the channel's inner planes held. The barriers use this stack's line-up, HSE06 edges for the channel, and dielectric-dependent PBE0 edges for the vibrating glass. The channel is two mirrored halves, whose backs are capped with hydrogen and face each other across a gap.", "check_against_measurements": {"summary": "Barriers for holes were compared with 18 photoemission values from three groups, mostly of simple oxides on GaN. A change of insulator within one group's values was 0.63 eV off, against 1.03 eV for predicting no change, but among the metal oxides alone it was hardly better than predicting no change. Barriers for electrons failed the same check (1.6 eV off, no better than no change), and oxynitrides, the interface's own dipole and the other properties are unchecked.", "properties": {"barrier for holes": {"bar": "missed, with an error in a change of 0.63 eV, where 0.5 was allowed and predicting no change gives 1.03", "least_change_taken_as_resolved": "0.65 eV"}}, "failed": {"barrier for electrons": "an error in a change of 1.63 eV, against a bar of 0.50 and 1.60 for predicting no change"}}, "known_limit": "Against 12 measured cases on GaN and SiC, ten of this method's conduction edges were within about 0.8 eV, as often high as low. MgO's was about 3 eV too low, and that of an oxide of Al and Ti 1.5 eV too high. So a change in the barrier for electrons between insulators was no better than predicting none.", "caveats": ["By our own rule, a cell is partly crystallised if its cations' strongest Bragg peak is over half a perfect crystal's. Glassy ones have 0.15 to 0.4 of it, and some lie between.", "The hybrid's gaps of these glasses can miss those of real films by about 2 eV either way. Silica's is 9.9 eV against a measured 8.9 (Afanas'ev and Stesmans, 2000), and MgO's barriers on GaN are 2.3 eV for holes and 0.1 for electrons, against a measured 1.2 and 2.8 (Supardan and colleagues, 2019)."], "why_null": "On GaN, this method put the conduction edge about 3 eV too low for MgO, and 1.5 eV too high for an oxide of Al and Ti, so it gives no barrier for electrons for insulators like those.", "against_photoemission": "This very pair wasn't compared. In the check's MgO on GaN, the insulator's conduction edge over the channel's valence edge is 2.91 eV below one group's measured value, and the barrier for holes is 1.12 eV above one group's measured value. This design may miss by another amount.", "quench_ps": 13.8, "partly_crystallised": false, "strongest_bragg_peak_of_the_cations": 0.458, "barriers_ev": {"electrons": null, "holes": 1.209}, "r2scan_gap_at_one_k_point_ev": 1.704, "largest_force_left_ev_angstrom": 0.05, "structure_from_learned_potential": {"lattice_angstrom": [[9.567, 5.524, 0.0], [-9.567, 5.524, 0.0], [0.0, 0.0, 45.974]], "sites_fractional": [["Ga", 0.9988, 0.5038, 0.6101], ["Ga", 0.1665, 0.8342, 0.6099], ["Ga", 0.9998, 0.0021, 0.6094], ["Ga", 0.1641, 0.3357, 0.6092], ["Ga", 0.3316, 0.6684, 0.6089], ["Ga", 0.3334, 0.1705, 0.6089], ["Ga", 0.4976, 0.5004, 0.6103], ["Ga", 0.6662, 0.8354, 0.6103], ["Ga", 0.4986, 0.9995, 0.6103], ["Ga", 0.6641, 0.3359, 0.6092], ["Ga", 0.8355, 0.6721, 0.6114], ["Ga", 0.8304, 0.1676, 0.6119], ["N", 0.1654, 0.668, 0.5959], ["N", 0.3329, 0.0008, 0.5963], ["N", 0.1648, 0.1686, 0.5957], ["N", 0.3312, 0.5027, 0.5957], ["N", 0.4994, 0.8338, 0.5962], ["N", 0.4991, 0.3355, 0.5949], ["N", 0.6678, 0.6696, 0.5973], ["N", 0.8324, 0.0023, 0.5968], ["N", 0.6647, 0.1668, 0.5967], ["N", 0.833, 0.5043, 0.5966], ["N", 0.0012, 0.8362, 0.5962], ["N", 0.9949, 0.3348, 0.5966], ["Ga", 0.1664, 0.6666, 0.5535], ["Ga", 0.3335, 0.0, 0.5538], ["Ga", 0.1666, 0.1669, 0.5535], ["Ga", 0.3333, 0.5003, 0.5536], ["Ga", 0.5001, 0.8335, 0.5537], ["Ga", 0.5, 0.3337, 0.5533], ["Ga", 0.667, 0.6669, 0.5543], ["Ga", 0.8332, 0.0007, 0.5541], ["Ga", 0.6667, 0.1666, 0.5541], ["Ga", 0.8334, 0.5008, 0.554], ["Ga", 0.0001, 0.8334, 0.5538], ["Ga", 0.9989, 0.3333, 0.5541], ["N", 0.0, 0.5, 0.5399], ["N", 0.1667, 0.8333, 0.5399], ["N", 0.0, 0.0, 0.5399], ["N", 0.1667, 0.3333, 0.5399], ["N", 0.3333, 0.6667, 0.5399], ["N", 0.3333, 0.1667, 0.5399], ["N", 0.5, 0.5, 0.5399], ["N", 0.6667, 0.8333, 0.5399], ["N", 0.5, 0.0, 0.5399], ["N", 0.6667, 0.3333, 0.5399], ["N", 0.8333, 0.6667, 0.5399], ["N", 0.8333, 0.1667, 0.5399], ["Ga", 0.0, 0.5, 0.4973], ["Ga", 0.1667, 0.8333, 0.4973], ["Ga", 0.0, 0.0, 0.4973], ["Ga", 0.1667, 0.3333, 0.4973], ["Ga", 0.3333, 0.6667, 0.4973], ["Ga", 0.3333, 0.1667, 0.4973], ["Ga", 0.5, 0.5, 0.4973], ["Ga", 0.6667, 0.8333, 0.4973], ["Ga", 0.5, 0.0, 0.4973], ["Ga", 0.6667, 0.3333, 0.4973], ["Ga", 0.8333, 0.6667, 0.4973], ["Ga", 0.8333, 0.1667, 0.4973], ["N", 0.1667, 0.6667, 0.4834], ["N", 0.3333, 1.0, 0.4834], ["N", 0.1667, 0.1667, 0.4834], ["N", 0.3333, 0.5, 0.4834], ["N", 0.5, 0.8333, 0.4834], ["N", 0.5, 0.3333, 0.4834], ["N", 0.6667, 0.6667, 0.4834], ["N", 0.8333, 1.0, 0.4834], ["N", 0.6667, 0.1667, 0.4834], ["N", 0.8333, 0.5, 0.4834], ["N", 0.0, 0.8333, 0.4834], ["N", 1.0, 0.3333, 0.4834], ["Ga", 0.1667, 0.6667, 0.4408], ["Ga", 0.3333, 1.0, 0.4408], ["Ga", 0.1667, 0.1667, 0.4408], ["Ga", 0.3333, 0.5, 0.4408], ["Ga", 0.5, 0.8333, 0.4408], ["Ga", 0.5, 0.3333, 0.4408], ["Ga", 0.6667, 0.6667, 0.4408], ["Ga", 0.8333, 1.0, 0.4408], ["Ga", 0.6667, 0.1667, 0.4408], ["Ga", 0.8333, 0.5, 0.4408], ["Ga", 0.0, 0.8333, 0.4408], ["Ga", 1.0, 0.3333, 0.4408], ["N", 0.0, 0.5, 0.4269], ["N", 0.1667, 0.8333, 0.4269], ["N", 0.0, 0.0, 0.4269], ["N", 0.1667, 0.3333, 0.4269], ["N", 0.3333, 0.6667, 0.4269], ["N", 0.3333, 0.1667, 0.4269], ["N", 0.5, 0.5, 0.4269], ["N", 0.6667, 0.8333, 0.4269], ["N", 0.5, 0.0, 0.4269], ["N", 0.6667, 0.3333, 0.4269], ["N", 0.8333, 0.6667, 0.4269], ["N", 0.8333, 0.1667, 0.4269], ["Ga", 0.0, 0.5, 0.3843], ["Ga", 0.1667, 0.8333, 0.3843], ["Ga", 0.0, 0.0, 0.3843], ["Ga", 0.1667, 0.3333, 0.3843], ["Ga", 0.3333, 0.6667, 0.3843], ["Ga", 0.3333, 0.1667, 0.3843], ["Ga", 0.5, 0.5, 0.3843], ["Ga", 0.6667, 0.8333, 0.3843], ["Ga", 0.5, 0.0, 0.3843], ["Ga", 0.6667, 0.3333, 0.3843], ["Ga", 0.8333, 0.6667, 0.3843], ["Ga", 0.8333, 0.1667, 0.3843], ["N", 0.1667, 0.6667, 0.3704], ["N", 0.3333, 1.0, 0.3704], ["N", 0.1667, 0.1667, 0.3704], ["N", 0.3333, 0.5, 0.3704], ["N", 0.5, 0.8333, 0.3704], ["N", 0.5, 0.3333, 0.3704], ["N", 0.6667, 0.6667, 0.3704], ["N", 0.8333, 1.0, 0.3704], ["N", 0.6667, 0.1667, 0.3704], ["N", 0.8333, 0.5, 0.3704], ["N", 0.0, 0.8333, 0.3704], ["N", 1.0, 0.3333, 0.3704], ["H", 0.3333, 1.0, 0.3482], ["H", 0.1667, 0.1667, 0.3482], ["H", 0.3333, 0.5, 0.3482], ["H", 0.5, 0.8333, 0.3482], ["H", 0.6667, 0.6667, 0.3482], ["H", 0.6667, 0.1667, 0.3482], ["H", 0.8333, 0.5, 0.3482], ["H", 0.0, 0.8333, 0.3482], ["H", 1.0, 0.3333, 0.3482], ["Ga", 0.0103, 0.5056, 0.0014], ["Ga", 0.1669, 0.8358, 0.9992], ["Ga", 0.0019, 0.0017, 0.0008], ["Ga", 0.1735, 0.3364, 0.0026], ["Ga", 0.3373, 0.6698, 0.0007], ["Ga", 0.3376, 0.1676, 0.0005], ["Ga", 0.5032, 0.4993, 0.0009], ["Ga", 0.6704, 0.8326, 0.9997], ["Ga", 0.5018, 0.0012, 0.0012], ["Ga", 0.6688, 0.3316, 0.999], ["Ga", 0.8347, 0.6698, 0.9988], ["Ga", 0.8383, 0.1691, 0.0011], ["N", 0.1731, 0.673, 0.0147], ["N", 0.3348, 0.0003, 0.0142], ["N", 0.1704, 0.1672, 0.0145], ["N", 0.3389, 0.504, 0.0146], ["N", 0.5049, 0.8354, 0.0136], ["N", 0.5048, 0.333, 0.0144], ["N", 0.6679, 0.6663, 0.014], ["N", 0.8342, 0.0005, 0.014], ["N", 0.6708, 0.1677, 0.014], ["N", 0.837, 0.5012, 0.0123], ["N", 0.9987, 0.8345, 0.0143], ["N", 0.0054, 0.3362, 0.0148], ["Ga", 0.1678, 0.6681, 0.0567], ["Ga", 0.333, 0.9997, 0.0565], ["Ga", 0.1672, 0.1662, 0.0569], ["Ga", 0.3345, 0.501, 0.0569], ["Ga", 0.5009, 0.8336, 0.0564], ["Ga", 0.5008, 0.333, 0.0566], ["Ga", 0.6673, 0.6668, 0.0564], ["Ga", 0.8333, 0.9998, 0.0565], ["Ga", 0.6673, 0.1672, 0.0565], ["Ga", 0.8335, 0.5003, 0.0557], ["Ga", 0.9997, 0.8331, 0.0564], ["Ga", 0.0006, 0.3338, 0.0571], ["N", 0.0, 0.5, 0.0704], ["N", 0.1667, 0.8333, 0.0704], ["N", 0.0, 0.0, 0.0704], ["N", 0.1667, 0.3333, 0.0704], ["N", 0.3333, 0.6667, 0.0704], ["N", 0.3333, 0.1667, 0.0704], ["N", 0.5, 0.5, 0.0704], ["N", 0.6667, 0.8333, 0.0704], ["N", 0.5, 0.0, 0.0704], ["N", 0.6667, 0.3333, 0.0704], ["N", 0.8333, 0.6667, 0.0704], ["N", 0.8333, 0.1667, 0.0704], ["Ga", 0.0, 0.5, 0.113], ["Ga", 0.1667, 0.8333, 0.113], ["Ga", 0.0, 0.0, 0.113], ["Ga", 0.1667, 0.3333, 0.113], ["Ga", 0.3333, 0.6667, 0.113], ["Ga", 0.3333, 0.1667, 0.113], ["Ga", 0.5, 0.5, 0.113], ["Ga", 0.6667, 0.8333, 0.113], ["Ga", 0.5, 0.0, 0.113], ["Ga", 0.6667, 0.3333, 0.113], ["Ga", 0.8333, 0.6667, 0.113], ["Ga", 0.8333, 0.1667, 0.113], ["N", 0.1667, 0.6667, 0.1269], ["N", 0.3333, 1.0, 0.1269], ["N", 0.1667, 0.1667, 0.1269], ["N", 0.3333, 0.5, 0.1269], ["N", 0.5, 0.8333, 0.1269], ["N", 0.5, 0.3333, 0.1269], ["N", 0.6667, 0.6667, 0.1269], ["N", 0.8333, 1.0, 0.1269], ["N", 0.6667, 0.1667, 0.1269], ["N", 0.8333, 0.5, 0.1269], ["N", 0.0, 0.8333, 0.1269], ["N", 1.0, 0.3333, 0.1269], ["Ga", 0.1667, 0.6667, 0.1695], ["Ga", 0.3333, 1.0, 0.1695], ["Ga", 0.1667, 0.1667, 0.1695], ["Ga", 0.3333, 0.5, 0.1695], ["Ga", 0.5, 0.8333, 0.1695], ["Ga", 0.5, 0.3333, 0.1695], ["Ga", 0.6667, 0.6667, 0.1695], ["Ga", 0.8333, 1.0, 0.1695], ["Ga", 0.6667, 0.1667, 0.1695], ["Ga", 0.8333, 0.5, 0.1695], ["Ga", 0.0, 0.8333, 0.1695], ["Ga", 1.0, 0.3333, 0.1695], ["N", 0.0, 0.5, 0.1834], ["N", 0.1667, 0.8333, 0.1834], ["N", 0.0, 0.0, 0.1834], ["N", 0.1667, 0.3333, 0.1834], ["N", 0.3333, 0.6667, 0.1834], ["N", 0.3333, 0.1667, 0.1834], ["N", 0.5, 0.5, 0.1834], ["N", 0.6667, 0.8333, 0.1834], ["N", 0.5, 0.0, 0.1834], ["N", 0.6667, 0.3333, 0.1834], ["N", 0.8333, 0.6667, 0.1834], ["N", 0.8333, 0.1667, 0.1834], ["Ga", 0.0, 0.5, 0.226], ["Ga", 0.1667, 0.8333, 0.226], ["Ga", 0.0, 0.0, 0.226], ["Ga", 0.1667, 0.3333, 0.226], ["Ga", 0.3333, 0.6667, 0.226], ["Ga", 0.3333, 0.1667, 0.226], ["Ga", 0.5, 0.5, 0.226], ["Ga", 0.6667, 0.8333, 0.226], ["Ga", 0.5, 0.0, 0.226], ["Ga", 0.6667, 0.3333, 0.226], ["Ga", 0.8333, 0.6667, 0.226], ["Ga", 0.8333, 0.1667, 0.226], ["N", 0.1667, 0.6667, 0.2399], ["N", 0.3333, 1.0, 0.2399], ["N", 0.1667, 0.1667, 0.2399], ["N", 0.3333, 0.5, 0.2399], ["N", 0.5, 0.8333, 0.2399], ["N", 0.5, 0.3333, 0.2399], ["N", 0.6667, 0.6667, 0.2399], ["N", 0.8333, 1.0, 0.2399], ["N", 0.6667, 0.1667, 0.2399], ["N", 0.8333, 0.5, 0.2399], ["N", 0.0, 0.8333, 0.2399], ["N", 1.0, 0.3333, 0.2399], ["H", 0.3333, 1.0, 0.2621], ["H", 0.1667, 0.1667, 0.2621], ["H", 0.3333, 0.5, 0.2621], ["H", 0.5, 0.8333, 0.2621], ["H", 0.6667, 0.6667, 0.2621], ["H", 0.6667, 0.1667, 0.2621], ["H", 0.8333, 0.5, 0.2621], ["H", 0.0, 0.8333, 0.2621], ["H", 1.0, 0.3333, 0.2621], ["O", 0.1578, 0.507, 0.6947], ["O", 0.8691, 0.8716, 0.6986], ["O", 0.48, 0.9906, 0.7964], ["O", 0.6275, 0.1718, 0.7462], ["O", 0.8125, 0.5612, 0.8597], ["Mg", 0.8112, 0.5066, 0.6717], ["O", 0.8245, 0.1684, 0.6525], ["O", 0.6301, 0.4769, 0.6998], ["O", 0.1373, 0.8364, 0.9609], ["O", 0.3429, 0.1686, 0.9601], ["O", 0.0074, 0.5187, 0.6512], ["Mg", 0.6033, 0.6875, 0.7941], ["O", 0.1811, 0.1998, 0.7469], ["O", 0.4826, 0.1638, 0.6979], ["Mg", 0.3102, 0.1509, 0.7247], ["O", 0.6363, 0.1225, 0.9109], ["Ta", 0.3249, 0.997, 0.7898], ["Mg", 0.9556, 0.2876, 0.834], ["Mg", 0.9032, 0.4613, 0.8776], ["O", 0.8066, 0.731, 0.8024], ["Mg", 0.323, 0.4936, 0.6677], ["O", 0.9848, 0.5643, 0.799], ["O", 0.0404, 0.3652, 0.92], ["O", 0.3419, 0.6714, 0.96], ["O", 0.8653, 0.6914, 0.6515], ["O", 0.2562, 0.6331, 0.7975], ["O", 0.7965, 0.4559, 0.7533], ["O", 0.3224, 0.0048, 0.749], ["Mg", 0.8301, 0.5862, 0.7853], ["Ta", 0.2469, 0.4737, 0.7837], ["O", 0.1693, 0.0084, 0.6932], ["O", 0.4849, 0.6583, 0.696], ["Ta", 0.3592, 0.3451, 0.934], ["Mg", 0.9369, 0.7426, 0.8762], ["O", 0.8207, 0.2356, 0.8035], ["O", 0.1071, 0.7502, 0.8626], ["Ta", 0.8633, 0.9094, 0.818], ["O", 0.1682, 0.6682, 0.9121], ["O", 0.6945, 0.8924, 0.8025], ["Mg", 0.0252, 0.0564, 0.8744], ["O", 0.4943, 0.9879, 0.6511], ["O", 0.3295, 0.1677, 0.6487], ["O", 0.475, 0.4831, 0.6488], ["Ta", 0.5015, 0.135, 0.9326], ["Ta", 0.7544, 0.0754, 0.8792], ["O", 0.6698, 0.8252, 0.9591], ["O", 0.1918, 0.3417, 0.9618], ["O", 0.1842, 0.1825, 0.9195], ["O", 0.3303, 0.4893, 0.7426], ["Ta", 0.6425, 0.5222, 0.8431], ["Mg", 0.6866, 0.4841, 0.9341], ["Mg", 0.493, 0.3338, 0.6679], ["Mg", 0.1625, 0.9963, 0.9381], ["Mg", 0.5162, 0.8446, 0.9387], ["O", 0.862, 0.5028, 0.9167], ["Mg", 0.5151, 0.7691, 0.8638], ["O", 0.667, 0.3108, 0.9583], ["O", 0.437, 0.8169, 0.8999], ["O", 0.8238, 0.2624, 0.8712], ["Mg", 0.1693, 0.1776, 0.8148], ["O", 0.0758, 0.3876, 0.7551], ["O", 0.6571, 0.855, 0.651], ["Mg", 0.8417, 0.019, 0.6767], ["O", 0.327, 0.4851, 0.9165], ["O", 0.05, 0.4892, 0.8487], ["O", 0.8194, 0.6689, 0.9586], ["Mg", 0.4749, 0.353, 0.7855], ["O", 0.0017, 0.0287, 0.9604], ["O", 0.9242, 0.101, 0.9047], ["O", 0.9981, 0.9984, 0.6503], ["Mg", 0.9026, 0.3775, 0.7754], ["Mg", 0.3662, 0.173, 0.8541], ["Mg", 0.9907, 0.3382, 0.6703], ["O", 0.7021, 0.8843, 0.9026], ["O", 0.3474, 0.1716, 0.8045], ["Mg", 0.9997, 0.673, 0.9392], ["O", 0.5086, 0.3628, 0.8588], ["Ta", 0.9954, 0.8512, 0.6783], ["O", 0.0404, 0.5194, 0.9613], ["O", 0.6162, 0.638, 0.7513], ["O", 0.8754, 0.1964, 0.9611], ["Ta", 0.0214, 0.1904, 0.9381], ["O", 0.0118, 0.2006, 0.6978], ["O", 0.6609, 0.3398, 0.6489], ["O", 0.4192, 0.4937, 0.7953], ["O", 0.329, 0.6752, 0.6506], ["O", 0.6149, 0.9742, 0.8531], ["O", 0.153, 0.3337, 0.6489], ["Ta", 0.5097, 0.5266, 0.7228], ["O", 0.9669, 0.8482, 0.9137], ["Ta", 0.5077, 0.8258, 0.6759], ["O", 0.1914, 0.1593, 0.8548], ["Ta", 0.6626, 0.3305, 0.7275], ["O", 0.6491, 0.4603, 0.8054], ["Mg", 0.6573, 0.1753, 0.6704], ["O", 0.617, 0.9739, 0.7004], ["O", 0.0213, 0.6936, 0.6963], ["Mg", 0.1689, 0.176, 0.6679], ["Ta", 0.1606, 0.667, 0.6782], ["O", 0.172, 0.827, 0.6506], ["O", 0.913, 0.8736, 0.8552], ["O", 0.3329, 0.8229, 0.6956], ["O", 0.6778, 0.631, 0.9098], ["Mg", 0.6674, 0.0518, 0.81], ["Mg", 0.3323, 0.0093, 0.6696], ["O", 0.1785, 0.8389, 0.8062], ["Ta", 0.7778, 0.7969, 0.9273], ["O", 0.3109, 0.3419, 0.6977], ["Mg", 0.4803, 0.0108, 0.7254], ["O", 0.3323, 0.0015, 0.9151], ["O", 0.5871, 0.659, 0.8431], ["Ta", 0.1319, 0.6547, 0.8266], ["O", 0.4873, 0.343, 0.7432], ["O", 0.7889, 0.3428, 0.6972], ["O", 0.4952, 0.467, 0.9612], ["O", 0.8866, 0.0849, 0.8482], ["O", 0.503, 0.0031, 0.9607], ["O", 0.016, 0.0221, 0.7969], ["Mg", 0.8611, 0.3534, 0.94], ["O", 0.1359, 0.3344, 0.8097], ["Ta", 0.1514, 0.3184, 0.7253], ["Ta", 0.2996, 0.8428, 0.8799], ["Ta", 0.1979, 0.544, 0.9331], ["O", 0.3225, 0.7354, 0.8497], ["O", 0.3718, 0.0043, 0.8591], ["O", 0.4949, 0.3083, 0.9166]]}, "structure_after_r2scan": {"lattice_angstrom": [[9.567, 5.524, 0.0], [-9.567, 5.524, 0.0], [0.0, 0.0, 45.974]], "sites_fractional": [["Ga", 0.9989, 0.5033, 0.6101], ["Ga", 0.1665, 0.8336, 0.6099], ["Ga", 0.9997, 0.0008, 0.6095], ["Ga", 0.164, 0.335, 0.6092], ["Ga", 0.3317, 0.6679, 0.6089], ["Ga", 0.3333, 0.1696, 0.609], ["Ga", 0.4972, 0.4994, 0.6102], ["Ga", 0.6659, 0.8346, 0.6101], ["Ga", 0.4984, 0.9986, 0.6103], ["Ga", 0.6639, 0.335, 0.6091], ["Ga", 0.8357, 0.6717, 0.6114], ["Ga", 0.8304, 0.1667, 0.612], ["N", 0.1656, 0.6676, 0.596], ["N", 0.3329, 0.0001, 0.5963], ["N", 0.1646, 0.1678, 0.5958], ["N", 0.331, 0.5023, 0.5956], ["N", 0.4993, 0.8333, 0.5961], ["N", 0.4988, 0.3347, 0.595], ["N", 0.6677, 0.6689, 0.5973], ["N", 0.8325, 0.0016, 0.5969], ["N", 0.6649, 0.1661, 0.5967], ["N", 0.8332, 0.504, 0.5967], ["N", 0.0014, 0.8355, 0.5962], ["N", 0.9949, 0.3342, 0.5967], ["Ga", 0.1664, 0.6667, 0.5536], ["Ga", 0.3335, 0.0001, 0.5539], ["Ga", 0.1665, 0.1669, 0.5537], ["Ga", 0.3332, 0.5002, 0.5536], ["Ga", 0.5, 0.8335, 0.5537], ["Ga", 0.4999, 0.3336, 0.5534], ["Ga", 0.667, 0.6668, 0.5544], ["Ga", 0.8333, 0.0007, 0.5542], ["Ga", 0.6667, 0.1665, 0.5542], ["Ga", 0.8334, 0.5009, 0.5541], ["Ga", 0.0001, 0.8334, 0.5539], ["Ga", 0.9989, 0.3332, 0.5542], ["N", 0.0, 0.5, 0.5399], ["N", 0.1667, 0.8333, 0.5399], ["N", 0.0, 0.0, 0.5399], ["N", 0.1667, 0.3333, 0.5399], ["N", 0.3333, 0.6667, 0.5399], ["N", 0.3333, 0.1667, 0.5399], ["N", 0.5, 0.5, 0.5399], ["N", 0.6667, 0.8333, 0.5399], ["N", 0.5, 0.0, 0.5399], ["N", 0.6667, 0.3333, 0.5399], ["N", 0.8333, 0.6667, 0.5399], ["N", 0.8333, 0.1667, 0.5399], ["Ga", 0.0, 0.5, 0.4973], ["Ga", 0.1667, 0.8333, 0.4973], ["Ga", 0.0, 0.0, 0.4973], ["Ga", 0.1667, 0.3333, 0.4973], ["Ga", 0.3333, 0.6667, 0.4973], ["Ga", 0.3333, 0.1667, 0.4973], ["Ga", 0.5, 0.5, 0.4973], ["Ga", 0.6667, 0.8333, 0.4973], ["Ga", 0.5, 0.0, 0.4973], ["Ga", 0.6667, 0.3333, 0.4973], ["Ga", 0.8333, 0.6667, 0.4973], ["Ga", 0.8333, 0.1667, 0.4973], ["N", 0.1667, 0.6667, 0.4834], ["N", 0.3333, 1.0, 0.4834], ["N", 0.1667, 0.1667, 0.4834], ["N", 0.3333, 0.5, 0.4834], ["N", 0.5, 0.8333, 0.4834], ["N", 0.5, 0.3333, 0.4834], ["N", 0.6667, 0.6667, 0.4834], ["N", 0.8333, 1.0, 0.4834], ["N", 0.6667, 0.1667, 0.4834], ["N", 0.8333, 0.5, 0.4834], ["N", 0.0, 0.8333, 0.4834], ["N", 1.0, 0.3333, 0.4834], ["Ga", 0.1667, 0.6667, 0.4408], ["Ga", 0.3333, 1.0, 0.4408], ["Ga", 0.1667, 0.1667, 0.4408], ["Ga", 0.3333, 0.5, 0.4408], ["Ga", 0.5, 0.8333, 0.4408], ["Ga", 0.5, 0.3333, 0.4408], ["Ga", 0.6667, 0.6667, 0.4408], ["Ga", 0.8333, 1.0, 0.4408], ["Ga", 0.6667, 0.1667, 0.4408], ["Ga", 0.8333, 0.5, 0.4408], ["Ga", 0.0, 0.8333, 0.4408], ["Ga", 1.0, 0.3333, 0.4408], ["N", 0.0, 0.5, 0.4269], ["N", 0.1667, 0.8333, 0.4269], ["N", 0.0, 0.0, 0.4269], ["N", 0.1667, 0.3333, 0.4269], ["N", 0.3333, 0.6667, 0.4269], ["N", 0.3333, 0.1667, 0.4269], ["N", 0.5, 0.5, 0.4269], ["N", 0.6667, 0.8333, 0.4269], ["N", 0.5, 0.0, 0.4269], ["N", 0.6667, 0.3333, 0.4269], ["N", 0.8333, 0.6667, 0.4269], ["N", 0.8333, 0.1667, 0.4269], ["Ga", 0.0, 0.5, 0.3843], ["Ga", 0.1667, 0.8333, 0.3843], ["Ga", 0.0, 0.0, 0.3843], ["Ga", 0.1667, 0.3333, 0.3843], ["Ga", 0.3333, 0.6667, 0.3843], ["Ga", 0.3333, 0.1667, 0.3843], ["Ga", 0.5, 0.5, 0.3843], ["Ga", 0.6667, 0.8333, 0.3843], ["Ga", 0.5, 0.0, 0.3843], ["Ga", 0.6667, 0.3333, 0.3843], ["Ga", 0.8333, 0.6667, 0.3843], ["Ga", 0.8333, 0.1667, 0.3843], ["N", 0.1667, 0.6667, 0.3704], ["N", 0.3333, 1.0, 0.3704], ["N", 0.1667, 0.1667, 0.3704], ["N", 0.3333, 0.5, 0.3704], ["N", 0.5, 0.8333, 0.3704], ["N", 0.5, 0.3333, 0.3704], ["N", 0.6667, 0.6667, 0.3704], ["N", 0.8333, 1.0, 0.3704], ["N", 0.6667, 0.1667, 0.3704], ["N", 0.8333, 0.5, 0.3704], ["N", 0.0, 0.8333, 0.3704], ["N", 1.0, 0.3333, 0.3704], ["H", 0.3333, 1.0, 0.3482], ["H", 0.1667, 0.1667, 0.3482], ["H", 0.3333, 0.5, 0.3482], ["H", 0.5, 0.8333, 0.3482], ["H", 0.6667, 0.6667, 0.3482], ["H", 0.6667, 0.1667, 0.3482], ["H", 0.8333, 0.5, 0.3482], ["H", 0.0, 0.8333, 0.3482], ["H", 1.0, 0.3333, 0.3482], ["Ga", 0.0093, 0.5036, 0.0011], ["Ga", 0.165, 0.8331, 0.9991], ["Ga", 0.0, 0.9995, 0.0007], ["Ga", 0.1721, 0.3336, 0.0024], ["Ga", 0.3359, 0.6676, 0.0003], ["Ga", 0.336, 0.165, 0.0003], ["Ga", 0.5017, 0.4968, 0.0005], ["Ga", 0.6687, 0.8302, 0.9999], ["Ga", 0.5002, 0.9984, 0.0009], ["Ga", 0.6667, 0.3287, 0.9987], ["Ga", 0.8328, 0.6674, 0.9988], ["Ga", 0.8366, 0.1665, 0.001], ["N", 0.172, 0.6707, 0.0145], ["N", 0.3336, 0.998, 0.014], ["N", 0.1692, 0.1649, 0.0145], ["N", 0.3375, 0.5018, 0.0143], ["N", 0.5032, 0.833, 0.0136], ["N", 0.5032, 0.3308, 0.0142], ["N", 0.6662, 0.6636, 0.0141], ["N", 0.8329, 0.9986, 0.0141], ["N", 0.6692, 0.1653, 0.0139], ["N", 0.8357, 0.4988, 0.0122], ["N", 0.9971, 0.8325, 0.0142], ["N", 0.0043, 0.3341, 0.0146], ["Ga", 0.1677, 0.668, 0.0565], ["Ga", 0.3328, 0.9994, 0.0563], ["Ga", 0.1671, 0.1659, 0.0567], ["Ga", 0.3344, 0.5008, 0.0567], ["Ga", 0.5006, 0.8333, 0.0563], ["Ga", 0.5006, 0.3328, 0.0564], ["Ga", 0.6669, 0.6663, 0.0563], ["Ga", 0.8332, 0.9996, 0.0565], ["Ga", 0.6669, 0.1669, 0.0564], ["Ga", 0.8332, 0.5, 0.0556], ["Ga", 0.9994, 0.833, 0.0562], ["Ga", 0.0005, 0.3336, 0.0569], ["N", 0.0, 0.5, 0.0704], ["N", 0.1667, 0.8333, 0.0704], ["N", 0.0, 0.0, 0.0704], ["N", 0.1667, 0.3333, 0.0704], ["N", 0.3333, 0.6667, 0.0704], ["N", 0.3333, 0.1667, 0.0704], ["N", 0.5, 0.5, 0.0704], ["N", 0.6667, 0.8333, 0.0704], ["N", 0.5, 0.0, 0.0704], ["N", 0.6667, 0.3333, 0.0704], ["N", 0.8333, 0.6667, 0.0704], ["N", 0.8333, 0.1667, 0.0704], ["Ga", 0.0, 0.5, 0.113], ["Ga", 0.1667, 0.8333, 0.113], ["Ga", 0.0, 0.0, 0.113], ["Ga", 0.1667, 0.3333, 0.113], ["Ga", 0.3333, 0.6667, 0.113], ["Ga", 0.3333, 0.1667, 0.113], ["Ga", 0.5, 0.5, 0.113], ["Ga", 0.6667, 0.8333, 0.113], ["Ga", 0.5, 0.0, 0.113], ["Ga", 0.6667, 0.3333, 0.113], ["Ga", 0.8333, 0.6667, 0.113], ["Ga", 0.8333, 0.1667, 0.113], ["N", 0.1667, 0.6667, 0.1269], ["N", 0.3333, 1.0, 0.1269], ["N", 0.1667, 0.1667, 0.1269], ["N", 0.3333, 0.5, 0.1269], ["N", 0.5, 0.8333, 0.1269], ["N", 0.5, 0.3333, 0.1269], ["N", 0.6667, 0.6667, 0.1269], ["N", 0.8333, 1.0, 0.1269], ["N", 0.6667, 0.1667, 0.1269], ["N", 0.8333, 0.5, 0.1269], ["N", 0.0, 0.8333, 0.1269], ["N", 1.0, 0.3333, 0.1269], ["Ga", 0.1667, 0.6667, 0.1695], ["Ga", 0.3333, 1.0, 0.1695], ["Ga", 0.1667, 0.1667, 0.1695], ["Ga", 0.3333, 0.5, 0.1695], ["Ga", 0.5, 0.8333, 0.1695], ["Ga", 0.5, 0.3333, 0.1695], ["Ga", 0.6667, 0.6667, 0.1695], ["Ga", 0.8333, 1.0, 0.1695], ["Ga", 0.6667, 0.1667, 0.1695], ["Ga", 0.8333, 0.5, 0.1695], ["Ga", 0.0, 0.8333, 0.1695], ["Ga", 1.0, 0.3333, 0.1695], ["N", 0.0, 0.5, 0.1834], ["N", 0.1667, 0.8333, 0.1834], ["N", 0.0, 0.0, 0.1834], ["N", 0.1667, 0.3333, 0.1834], ["N", 0.3333, 0.6667, 0.1834], ["N", 0.3333, 0.1667, 0.1834], ["N", 0.5, 0.5, 0.1834], ["N", 0.6667, 0.8333, 0.1834], ["N", 0.5, 0.0, 0.1834], ["N", 0.6667, 0.3333, 0.1834], ["N", 0.8333, 0.6667, 0.1834], ["N", 0.8333, 0.1667, 0.1834], ["Ga", 0.0, 0.5, 0.226], ["Ga", 0.1667, 0.8333, 0.226], ["Ga", 0.0, 0.0, 0.226], ["Ga", 0.1667, 0.3333, 0.226], ["Ga", 0.3333, 0.6667, 0.226], ["Ga", 0.3333, 0.1667, 0.226], ["Ga", 0.5, 0.5, 0.226], ["Ga", 0.6667, 0.8333, 0.226], ["Ga", 0.5, 0.0, 0.226], ["Ga", 0.6667, 0.3333, 0.226], ["Ga", 0.8333, 0.6667, 0.226], ["Ga", 0.8333, 0.1667, 0.226], ["N", 0.1667, 0.6667, 0.2399], ["N", 0.3333, 1.0, 0.2399], ["N", 0.1667, 0.1667, 0.2399], ["N", 0.3333, 0.5, 0.2399], ["N", 0.5, 0.8333, 0.2399], ["N", 0.5, 0.3333, 0.2399], ["N", 0.6667, 0.6667, 0.2399], ["N", 0.8333, 1.0, 0.2399], ["N", 0.6667, 0.1667, 0.2399], ["N", 0.8333, 0.5, 0.2399], ["N", 0.0, 0.8333, 0.2399], ["N", 1.0, 0.3333, 0.2399], ["H", 0.3333, 1.0, 0.2621], ["H", 0.1667, 0.1667, 0.2621], ["H", 0.3333, 0.5, 0.2621], ["H", 0.5, 0.8333, 0.2621], ["H", 0.6667, 0.6667, 0.2621], ["H", 0.6667, 0.1667, 0.2621], ["H", 0.8333, 0.5, 0.2621], ["H", 0.0, 0.8333, 0.2621], ["H", 1.0, 0.3333, 0.2621], ["O", 0.1577, 0.5066, 0.6946], ["O", 0.8675, 0.8702, 0.6987], ["O", 0.4819, 0.9859, 0.7957], ["O", 0.6317, 0.1717, 0.7458], ["O", 0.8146, 0.5632, 0.8596], ["Mg", 0.8099, 0.505, 0.6716], ["O", 0.8241, 0.1674, 0.6526], ["O", 0.6294, 0.4749, 0.6994], ["O", 0.1333, 0.8307, 0.9609], ["O", 0.3398, 0.1623, 0.9598], ["O", 0.0076, 0.518, 0.6511], ["Mg", 0.6034, 0.6871, 0.7937], ["O", 0.1802, 0.1954, 0.7468], ["O", 0.483, 0.1615, 0.6978], ["Mg", 0.3096, 0.1463, 0.7251], ["O", 0.6289, 0.114, 0.9104], ["Ta", 0.3268, 0.9933, 0.7898], ["Mg", 0.954, 0.2861, 0.8341], ["Mg", 0.8948, 0.455, 0.8773], ["O", 0.803, 0.7241, 0.8046], ["Mg", 0.3216, 0.4921, 0.668], ["O", 0.9857, 0.5612, 0.7985], ["O", 0.0391, 0.3614, 0.9202], ["O", 0.3391, 0.6674, 0.9597], ["O", 0.8658, 0.6909, 0.6515], ["O", 0.2546, 0.6262, 0.7979], ["O", 0.7979, 0.457, 0.7529], ["O", 0.3239, 0.0023, 0.7491], ["Mg", 0.8319, 0.5857, 0.7855], ["Ta", 0.2462, 0.4678, 0.7842], ["O", 0.169, 0.0066, 0.6933], ["O", 0.4847, 0.6562, 0.6961], ["Ta", 0.3549, 0.3405, 0.9336], ["Mg", 0.9404, 0.7438, 0.8759], ["O", 0.8206, 0.2345, 0.8036], ["O", 0.1098, 0.7535, 0.8619], ["Ta", 0.8629, 0.9078, 0.8187], ["O", 0.1606, 0.664, 0.9116], ["O", 0.6979, 0.8924, 0.8014], ["Mg", 0.029, 0.0609, 0.8742], ["O", 0.4938, 0.9869, 0.651], ["O", 0.3287, 0.1659, 0.6487], ["O", 0.4713, 0.4795, 0.6486], ["Ta", 0.4968, 0.1291, 0.9325], ["Ta", 0.7516, 0.0697, 0.8792], ["O", 0.6673, 0.8191, 0.9597], ["O", 0.1901, 0.3336, 0.9617], ["O", 0.1802, 0.177, 0.9191], ["O", 0.3305, 0.4856, 0.7426], ["Ta", 0.6458, 0.5248, 0.8423], ["Mg", 0.6804, 0.4774, 0.9335], ["Mg", 0.4918, 0.3325, 0.668], ["Mg", 0.158, 0.9902, 0.9381], ["Mg", 0.5219, 0.8443, 0.9372], ["O", 0.8561, 0.496, 0.9167], ["Mg", 0.5077, 0.7608, 0.863], ["O", 0.6627, 0.3053, 0.958], ["O", 0.4296, 0.8052, 0.8997], ["O", 0.8191, 0.2565, 0.8715], ["Mg", 0.1711, 0.1728, 0.8149], ["O", 0.0768, 0.3844, 0.7554], ["O", 0.6542, 0.8518, 0.6506], ["Mg", 0.8379, 0.0185, 0.6784], ["O", 0.3218, 0.4792, 0.916], ["O", 0.0462, 0.487, 0.849], ["O", 0.8148, 0.6635, 0.9587], ["Mg", 0.4768, 0.3493, 0.7856], ["O", 0.9985, 0.0237, 0.9604], ["O", 0.9224, 0.0975, 0.9044], ["O", 0.9993, 0.9966, 0.6503], ["Mg", 0.9022, 0.3747, 0.7752], ["Mg", 0.3727, 0.1748, 0.8542], ["Mg", 0.9906, 0.3374, 0.6705], ["O", 0.6976, 0.8828, 0.9045], ["O", 0.35, 0.168, 0.8043], ["Mg", 0.9954, 0.6686, 0.9387], ["O", 0.5135, 0.366, 0.8585], ["Ta", 0.9945, 0.8504, 0.6786], ["O", 0.0383, 0.5156, 0.961], ["O", 0.618, 0.6379, 0.7511], ["O", 0.8718, 0.1914, 0.9611], ["Ta", 0.0187, 0.1866, 0.938], ["O", 0.0116, 0.1993, 0.6978], ["O", 0.6593, 0.3385, 0.6487], ["O", 0.42, 0.4892, 0.7949], ["O", 0.3293, 0.6745, 0.6505], ["O", 0.6142, 0.966, 0.853], ["O", 0.1524, 0.3324, 0.6488], ["Ta", 0.5099, 0.5248, 0.7229], ["O", 0.9636, 0.8389, 0.9144], ["Ta", 0.5072, 0.8235, 0.676], ["O", 0.1963, 0.1567, 0.8548], ["Ta", 0.6638, 0.3301, 0.7274], ["O", 0.651, 0.4554, 0.8052], ["Mg", 0.656, 0.1739, 0.6703], ["O", 0.6204, 0.9735, 0.6999], ["O", 0.0214, 0.6936, 0.6963], ["Mg", 0.168, 0.1745, 0.6681], ["Ta", 0.1601, 0.6663, 0.6783], ["O", 0.1717, 0.8257, 0.6506], ["O", 0.913, 0.8747, 0.8562], ["O", 0.3339, 0.8217, 0.6955], ["O", 0.6722, 0.6266, 0.9098], ["Mg", 0.6688, 0.0498, 0.8097], ["Mg", 0.3324, 0.0077, 0.6698], ["O", 0.179, 0.8347, 0.8057], ["Ta", 0.7751, 0.7905, 0.9278], ["O", 0.3107, 0.341, 0.6976], ["Mg", 0.4831, 0.0094, 0.7258], ["O", 0.3275, 0.9945, 0.9148], ["O", 0.5856, 0.6585, 0.8423], ["Ta", 0.131, 0.6517, 0.8266], ["O", 0.4885, 0.3414, 0.7431], ["O", 0.7888, 0.3418, 0.6968], ["O", 0.4916, 0.4625, 0.9609], ["O", 0.8857, 0.083, 0.8477], ["O", 0.5002, 0.9978, 0.9605], ["O", 0.0169, 0.0149, 0.7976], ["Mg", 0.8592, 0.3497, 0.94], ["O", 0.1359, 0.3291, 0.8101], ["Ta", 0.1515, 0.3149, 0.7255], ["Ta", 0.2994, 0.8428, 0.8797], ["Ta", 0.1961, 0.5437, 0.9325], ["O", 0.32, 0.7325, 0.8492], ["O", 0.3774, 0.0045, 0.8588], ["O", 0.4898, 0.3013, 0.9162]]}, "definitions": "The barrier for holes is the channel's valence edge less the insulator's, and that for electrons is the insulator's conduction edge less the channel's. By our own rule, the glass's valence edge passes over one filled level for every 20 anions, which in oxides usually puts it 0.2 to 0.7 eV under the highest, and with nitrogen can put it further. Its conduction edge passes over up to as many empty levels that are spread over fewer than ten atoms.", "run_times": ["r²SCAN and HSE06 on the channel's crystal (4 atoms): 11 s on 16 vCPUs (Intel Xeon).", "melt, quench and vibrations of the glass with PET-MAD, 6 runs (117 atoms): 2,294 to 2,632 s each on 4 vCPUs (AMD EPYC).", "r²SCAN relaxation of the glass in the DFT code, 6 runs (117 atoms): 145 to 915 s each on 16 vCPUs (AMD EPYC, Intel Xeon).", "levels of the glass in the DFT code, once with HSE06 and twice with dielectric-dependent PBE0, 6 runs (117 atoms): 263 to 670 s each on 16 vCPUs (AMD EPYC, Intel Xeon).", "melt and quench of the insulator on the channel with PET-MAD, 10 runs (294 atoms): 1,460 to 2,778 s each on 16 vCPUs (AMD EPYC).", "r²SCAN relaxation of the stack in the DFT code, 10 runs (384 atoms): 321 to 833 s each on 16 vCPUs (AMD EPYC, Intel Xeon)."]}